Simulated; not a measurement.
{"title": "Ag dissolved in TiB₂", "series": ["Ag in conducting borides, oxides and phosphides, between the sites", "Ag in conducting borides, oxides and phosphides, on a metal's site", "Ag in conducting borides, oxides and phosphides, on a non-metal's site", "Guests in TiB₂, between the sites", "Guests in TiB₂, on the B site", "Guests in TiB₂, on the Ti site"], "method": "Plane-wave PAW DFT in our DFT code, in a neutral periodic cell of the ideal crystal, of fixed size, at 0 K, with no zero-point energy or spin–orbit coupling. The learned potential PET-OMat-S 1.0 proposed starting structures, and gives none of the values. r²SCAN relaxed them with quicker settings: a 2×2×2 k-mesh, a smearing of 0.2 eV, coarser grids, larger cores for a host's late metals, and plane waves that fade out around 390 eV. r²SCAN's energies are single points at those structures, on a 6×6×5 mesh (interpolated from a coarser one) with that cutoff at 450 eV and a search for lower electronic and magnetic states, and are extrapolated from a smearing of 0.1 eV to none. PBEsol, RPBE and optB86b-vdW gave single points on the coarse mesh, with spin only where r²SCAN has moments and with those structures stretched to each one's own lattice, and take r²SCAN's correction for the mesh.", "definitions": "A solution energy is that of putting one guest atom in the crystal, and is positive where that costs energy. The guest comes from face-centred cubic Ag. A removed host atom goes to a reservoir at either of two limits. Each is where the host meets that pure element (hexagonal close-packed Ti; α-rhombohedral B) or, if that comes first, where the other element's vacancies cost nothing. Each method has its own limits, which are named as in r²SCAN. These are outer bounds, which ignore antisites, the host's other compounds and any that the guest would form. A relaxation volume is by how much the defect would swell the crystal at a fixed shape (which the bulk modulus also assumes), from the cell's pressure. The strain energy is roughly what that swelling would take off the solution energy, and hasn't been taken off. A route's highest saddle includes the making of any vacancy, and so is its activation energy in equilibrium, along its easiest direction. Routes and sites that aren't listed aren't compared, and may be lower.", "known_errors": "These solution energies haven't been checked against measurements. Interstitials' barriers in compounds haven't been checked against measurements. In compounds, activation energies were on average 51% off the measured ones, and 9 of 10 were too high. That misses our mark for the values. In tests, a final mesh 1.6 times as dense moved 9 solution energies by 0.03 eV on average (0.9% of their size, and 0.06 eV at most). Cells of twice the size moved 15 solution energies by 0.05 eV on average (1.4% of their size, and 0.19 eV at most). VASP in our DFT code's place moved 9 solution energies by 0.01 eV on average (0.3% of their size, and 0.03 eV at most).", "doubts": ["Some of these results are doubtful; see the notes after them."], "host": {"name": "TiB₂", "structure": "AlB₂ type", "space_group": "P6/mmm (191)", "r²SCAN lattice constants, Å": [3.025, 3.025, 3.222], "r²SCAN bulk modulus, GPa": 263, "supercell": "192 sites, at least 12.1 Å from their images", "formation energy, eV per atom": {"r²SCAN": -1.12, "PBEsol": -1.13, "RPBE": -1.04, "optB86b-vdW": -1.1}, "r²SCAN mean Bader charges, e": {"Ti": 1.54, "B": -0.77}, "r²SCAN chemical potentials, in eV from the pure elements'": {"Ti-rich": {"Ti": 0.0, "B": -1.68}, "B-rich": {"Ti": -3.36, "B": 0.0}}}, "sites": {"on the Ti site": {"solution energy, eV": {"against pure Ti": {"r²SCAN": 6.97, "PBEsol": 6.82, "RPBE": 6.59, "optB86b-vdW": 6.73}, "Ti-rich": {"r²SCAN": 6.97, "PBEsol": 6.82, "RPBE": 6.59, "optB86b-vdW": 6.73}, "B-rich": {"r²SCAN": 3.6, "PBEsol": 3.43, "RPBE": 3.49, "optB86b-vdW": 3.44}}, "agreement": "r²SCAN, PBEsol, RPBE and optB86b-vdW put its value against pure Ti from 6.59 to 6.97 eV, a spread of 5% of r²SCAN's value.", "in r²SCAN": {"guest's nearest atoms' distances, Å": {"B": [2.43, 2.43, 2.43, 2.43, 2.43, 2.44, 2.44, 2.44, 2.44, 2.44, 2.44, 2.44], "Ti": [3.02, 3.02, 3.02, 3.02, 3.02, 3.02]}, "guest's Bader charge, e": 0.31, "guest's Bader volume, Å³": 12.6, "guest's moment, μB": 0.0, "relaxation volume, Å³": 5.3, "those distances in the perfect crystal, Å": {"B": [2.38, 2.38, 2.38, 2.38, 2.38, 2.38, 2.38, 2.38, 2.38, 2.38, 2.38, 2.38], "Ti": [3.02, 3.02, 3.02, 3.02, 3.02, 3.02]}, "guest's distance from the site, Å": 0.01, "largest move of a host atom, Å": 0.07, "strain energy of the fixed cell, eV": 0.01, "atoms around the guest (x y z from it, Å)": "B -1.53 -0.88 1.68; B 0.00 -1.76 1.68; B 0.00 -1.76 -1.68; B -1.53 -0.88 -1.68; B -1.53 0.89 1.68; B 1.53 -0.88 1.68; B -1.53 0.89 -1.68; B 1.53 -0.88 -1.68; B 0.00 1.77 1.68; B 1.53 0.89 1.68; B 1.53 0.89 -1.68; B 0.00 1.77 -1.68; Ti -1.51 -2.61 0.00; Ti -3.02 0.00 0.00; Ti 1.51 -2.61 0.00; Ti -1.51 2.62 0.00; Ti 3.02 0.01 0.00; Ti 1.51 2.62 0.00; Ti 0.00 0.00 3.26; Ti 0.00 0.00 -3.27"}}, "on the B site": {"solution energy, eV": {"against pure B": {"r²SCAN": 7.47, "PBEsol": 7.29, "RPBE": 7.26, "optB86b-vdW": 7.27}, "Ti-rich": {"r²SCAN": 5.79, "PBEsol": 5.59, "RPBE": 5.7, "optB86b-vdW": 5.63}, "B-rich": {"r²SCAN": 7.47, "PBEsol": 7.29, "RPBE": 7.26, "optB86b-vdW": 7.27}}, "agreement": "r²SCAN, PBEsol, RPBE and optB86b-vdW put its value against pure B from 7.26 to 7.47 eV, a spread of 3% of r²SCAN's value.", "in r²SCAN": {"guest's nearest atoms' distances, Å": {"B": [2.0, 2.0, 2.0], "Ti": [2.5, 2.5, 2.5, 2.5, 2.5, 2.5]}, "guest's Bader charge, e": -1.08, "guest's Bader volume, Å³": 15.0, "guest's moment, μB": 0.0, "relaxation volume, Å³": 17.0, "those distances in the perfect crystal, Å": {"B": [1.75, 1.75, 1.75]}, "guest's distance from the site, Å": 0.0, "largest move of a host atom, Å": 0.25, "strain energy of the fixed cell, eV": 0.15, "atoms around the guest (x y z from it, Å)": "B -1.73 1.00 0.00; B 0.00 -2.00 0.00; B 1.73 1.00 0.00; Ti -1.60 -0.92 1.69; Ti 1.60 -0.92 1.69; Ti 0.00 1.85 1.69; Ti -1.60 -0.92 -1.69; Ti 1.60 -0.92 -1.69; Ti 0.00 1.85 -1.69; B -3.07 0.00 0.00; B 1.54 -2.66 0.00; B -1.54 2.66 0.00; B -1.54 -2.66 0.00; B 3.07 0.00 0.00; B 1.54 2.66 0.00; B 0.00 0.00 3.20; B 0.00 0.00 -3.20"}}, "added, as an interstitial": {"solution energy, eV": {"r²SCAN": 12.04, "PBEsol": 11.63, "RPBE": 11.59, "optB86b-vdW": 11.63}, "agreement": "r²SCAN, PBEsol, RPBE and optB86b-vdW put it from 11.59 to 12.04 eV, a spread of 4% of r²SCAN's value.", "in r²SCAN": {"form": "The guest is on a site of B, 0.03 Å from its centre. An atom of B (2.1 Å from the guest) lies off the sites, 1.68 Å from an atom of B.", "guest's nearest atoms' distances, Å": {"B": [2.0, 2.01, 2.01, 2.09], "Ti": [2.49, 2.51, 2.53, 2.53]}, "guest's Bader charge, e": -0.87, "guest's Bader volume, Å³": 14.3, "guest's moment, μB": 0.0, "relaxation volume, Å³": 25.5, "atoms around the guest (x y z from it, Å)": "B 1.73 1.00 -0.03; B -1.72 1.02 0.05; B 0.03 -2.01 0.05; B 1.10 0.64 -1.67; Ti -1.61 -0.93 -1.65; Ti -1.58 -0.92 1.71; Ti 1.60 -0.93 1.72; Ti 0.00 1.85 1.72; Ti 1.72 -1.18 -1.62; Ti -0.17 2.08 -1.62; B -3.07 0.01 0.04; B -1.52 -2.66 0.04; B 0.04 0.02 -3.10; B 1.53 2.70 0.07; B 3.11 -0.02 0.07; B -1.56 2.70 0.08; B 1.55 -2.70 0.08; B 0.01 0.00 3.24; B -3.02 -1.74 0.03", "strain energy of the fixed cell, eV": 0.33}}}, "compared": {"Ti-rich": {"lowest of these sites": {"r²SCAN": "B site", "PBEsol": "B site", "RPBE": "B site", "optB86b-vdW": "B site"}, "each route's highest saddle over the guest on its lowest site, eV": {"as an interstitial": {"r²SCAN": 8.18, "PBEsol": 8.1, "RPBE": 7.82, "optB86b-vdW": 7.91}, "by Ti vacancies": {"r²SCAN": 11.44, "PBEsol": 12.01, "RPBE": 10.64, "optB86b-vdW": 11.37}}, "lowest of these routes": {"r²SCAN": "as an interstitial", "PBEsol": "as an interstitial", "RPBE": "as an interstitial", "optB86b-vdW": "as an interstitial"}}, "B-rich": {"lowest of these sites": {"r²SCAN": "Ti site", "PBEsol": "Ti site", "RPBE": "Ti site", "optB86b-vdW": "Ti site"}, "each route's highest saddle over the guest on its lowest site, eV": {"as an interstitial": {"r²SCAN": 10.37, "PBEsol": 10.26, "RPBE": 10.04, "optB86b-vdW": 10.1}, "by Ti vacancies": {"r²SCAN": 6.9, "PBEsol": 7.39, "RPBE": 6.65, "optB86b-vdW": 6.99}}, "lowest of these routes": {"r²SCAN": "by Ti vacancies", "PBEsol": "by Ti vacancies", "RPBE": "by Ti vacancies", "optB86b-vdW": "by Ti vacancies"}}}, "notes_on_the_results": {"doubts": ["In r²SCAN the guest and a vacancy on the Ti sites still repel by 0.26 eV when 5.24 Å apart. If that comes from the cell's size, that site's solution, binding and activation energies are off by up to as much.", "The route as an interstitial has doubts, which its own record lists.", "The route by Ti vacancies has doubts, which its own record lists."]}, "run_times": ["r²SCAN relaxation of the perfect supercell, in our DFT code (192 atoms): 76 s on 16 vCPUs (AMD EPYC).", "r²SCAN single points at the full cutoff, on the fine mesh with a search for lower electronic states, and on the coarse mesh, in our DFT code, 6 runs (192 to 193 atoms): 638 to 1,297 s each on 16 vCPUs (AMD EPYC, Intel Xeon).", "single points in PBEsol, RPBE, optB86b-vdW, in our DFT code, 4 runs (192 to 193 atoms): 139 to 3,939 s each on 8 vCPUs (AMD EPYC, Intel Xeon).", "relaxations of a reference crystal or molecule in each functional, in our DFT code, 8 runs (1 to 36 atoms): 7 to 37 s each on 8 vCPUs (AMD EPYC, Intel Xeon).", "a search for single sites' forms with the learned potential PET-OMat-S 1.0, which only proposes structures, 2 runs (192 atoms): 69 to 78 s each on 4 vCPUs (AMD EPYC).", "r²SCAN relaxations of one site, in our DFT code, 2 runs (192 atoms): 68 to 70 s each on 8 vCPUs (AMD EPYC).", "a search for forms and paths with the learned potential PET-OMat-S 1.0, which only proposes structures (193 atoms): 1,658 s on 8 vCPUs (Intel Xeon).", "a stretch of the search for the lowest path, which is many r²SCAN relaxations and elastic bands, in our DFT code, 2 runs (193 atoms): 1,930 to 2,733 s each on 16 vCPUs (Intel Xeon).", "r²SCAN single points at the full cutoff, on the fine mesh with a search for lower electronic states, and on the coarse mesh, in our DFT code (193 atoms): 600 s on 32 vCPUs (AMD EPYC).", "single points in HSE06, in our DFT code (193 atoms): 57 s on one H100."]}